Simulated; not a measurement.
{"formula": "SrRuO3", "space_group": "Pnma", "property": "magnetocrystalline anisotropy and orbital moments", "method": {"name": "r²SCAN with spin–orbit coupling, by second variation with a local stand-in for r²SCAN's exchange–correlation kernel in the spins' response", "program": "dft", "known_error": "On 20 ferromagnetic metals in our tests, given their measured structures and orders, it had the measured easy direction for 15 and the anisotropy constant within a factor of two for 10, but another order can reverse its sign."}, "notes": ["These values belong to the calculated collinear order, which may well not be the real one, and another order would have others.", "The finest k-mesh has 1,960 points, with 137 empty bands and a smearing of 0.1 eV.", "An element's sites are numbered as they come in the structure.", "The remaining notes are on the crystal's structure and ground state.", "Without a U, r²SCAN can turn an insulating oxide or halide with moments into a metal.", "r²SCAN can give a metal moments that are too large, or that the real one lacks, and can choose the wrong order."], "caution": "The crystal's structure or ground state is in some doubt; see the notes after the results.", "structure": {"cell": {"a": 5.543, "b": 7.848, "c": 5.579}, "sites": [["Sr", "4c", 0.0227, 0.25, 0.4968], ["Ru", "4a", 0, 0, 0], ["O", "4c", 0.4957, 0.25, 0.556], ["O", "8d", 0.2206, 0.5291, 0.7208]], "relaxed_in": "r²SCAN", "starting_structure": "a calculated one from the Materials Project"}, "values": {"anisotropy_constant_MJ_per_m3": null}, "ground_state": {"method": "r²SCAN", "program": "dft", "energy_above_hull_meV_per_atom": 0, "magnetic_order": "ferromagnetic"}, "notes_on_the_results": {"notes": ["None of the figures below is given as a value, since it is an oxide or a halide that comes out as a metal, which is often false and then spoils the anisotropy.", "Spin–orbit coupling is added to the collinear state by second variation. In r²SCAN the spin moments within atomic spheres are Ru 1.13, O1 0.17, O2 0.16 μB. The net spin moment gives μ₀M = 0.38 T.", "The easiest direction comes out as a. Spins along c cost 0.002 meV per magnetic atom more, and along b, the hardest, 0.060. The barrier between the first two is K = 0.006 MJ/m³, to within about 0.195 from the k-points and their smearing.", "Orbital moments within atomic spheres, in second variation, with the spins along a and then along c, and positive where parallel to the atom's spin: Ru 0.029 and 0.029; O1 0.005 and 0.006; O2 0.004 and 0.005 μB.", "The remaining notes are on the crystal's structure and ground state.", "The ground state leaves out spin–orbit coupling, which is strong on Ru, and can change or remove the moments, and with them the order and any gap."]}, "run_times": {"this_property": ["r²SCAN single point with force-theorem magnetic anisotropy, 2 runs (20 atoms, 245 k-points, spin-polarised): 97 s and 6.2 min (1,960-point k-mesh for the non-self-consistent bands) on 16 vCPUs.", "pymatgen, Ewald sums of magnetic dipoles: 1 s on 4 vCPUs (AMD EPYC).", "Together these used 2.1 vCPU-hours."]}}